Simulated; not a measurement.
{"formula": "Tm3Ir", "space_group": "Pnma", "property": "surface energy and work function", "of": {"face": "(0 1 0)", "termination": "Tm, with TmIr at 1.69 Å beneath it as cut"}, "method": {"name": "r²SCAN on a slab", "program": "our DFT code", "known_error": "In our r²SCAN tests, work functions were 0.2 eV too low on average and up to 0.7 (37 faces of 16 crystals), and five elements' mean surface energies within 21% of measurement; compounds' are untested."}, "notes": ["The surface stress is rough: in our test on one face of a metal, it went from 0.8 to 1.9 N/m with the mesh and the thickness.", "The cut breaks 31.0 Tm–Tm (3.40 to 3.54 Å) and 8.9 Tm–Ir (3.12 Å) bonds per nm², for the two new faces together.", "The slab is bare and stoichiometric. A learned potential (PET-OMat) chose its cut and starting positions, from which r²SCAN relaxed it. A reconstruction may have been missed, and no other thickness was tried.", "The values leave out spin–orbit coupling.", "The remaining notes are on the crystal's structure and ground state.", "Tm is calculated as trivalent, with its 4f electrons held in the core, so their moment and levels are left out. Its PAW file is pslibrary's, regenerated with an added f projector that was set by agreement with VASP.", "The ground state's values with spin–orbit coupling are our DFT code's without it, plus the changes that VASP finds in r²SCAN, since our DFT code can't add it with our PAW files that hold 4f electrons in the core."], "structure": {"cell": {"a": 7.11, "b": 8.924, "c": 6.347}, "sites": [["Tm", "4c", 0.0357, 0.25, 0.1208], ["Tm", "8d", 0.1754, 0.061, 0.6777], ["Ir", "4c", 0.3889, 0.25, 0.9664]], "relaxed_in": "r²SCAN", "starting_structure": "a calculated one from the Materials Project", "slab": {"atoms": 32, "thickness_A": 17.8, "surface_cell": {"a": 6.35, "b": 7.11, "gamma": 90.0}}}, "values": {"surface_energy_J_per_m2": 1.11, "work_function_eV": 2.89, "tensile_surface_stress_averaged_over_directions_N_per_m": 1.2, "outer_atoms_move_out_from_slab_middle_A": {"Tm": -0.12}}, "ground_state": {"method": "r²SCAN", "program": "our DFT code", "energy_above_hull_meV_per_atom": 0, "magnetic_order_without_4f_moments": "none"}, "run_times": {"this_property": ["The learned potential PET-OMat, first guess at the structure, which DFT may not use (16 atoms): 8 s on 4 vCPUs (AMD EPYC).", "The learned potential PET-OMat, screening and relaxations of candidate slabs, 3 runs (at most 112 atoms): from 57 s (1 face) to 4.0 min (14 faces) on 16 vCPUs (AMD EPYC), summing to 6.1 min.", "Our DFT code, r²SCAN relaxation in a fixed cell, 4 runs (32 atoms, cell with vacuum): from 85 s (36 k-points, 5 steps) to 3.0 min (30 k-points, 5 steps) on 16 vCPUs (Intel Xeon), summing to 7.5 min.", "Our DFT code, r²SCAN single point, 7 runs: from 28 s (16 atoms, 630 k-points) to 2.4 min (32 atoms, 63 k-points, cell with vacuum) on 16 vCPUs, summing to 10 min.", "Together these used 6.4 vCPU-hours.", "These runs were for 4 cuts of its faces together."]}}